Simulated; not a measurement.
{"formula": "CuPdF4", "space_group": "Pc", "property": "relaxed structure and formation energy", "method": {"name": "r²SCAN", "program": "dft", "known_error": "On oxides and halides in our tests, it missed measured formation enthalpies by 0.07 eV per atom and volumes by 1% on average. Its competing phases and elements may have used any of our builds. Put on one zero, their energies agreed within 0.13 meV per atom in nine of ten, but about one magnetic run in fifty ended in another state."}, "notes": ["DFT took every step of the relaxation. No distortion of lower symmetry was looked for, except any that an order of spins or orbitals brings, so the crystal may be unstable against one.", "The hull is built from a list of measured and predicted phases of these elements, in the same method. Most of those were relaxed by a learned potential and then loosely by DFT, which in a few left the potential's cell as it was.", "In our tests the cohesive energies of 22 transition metals missed by 0.4 eV per atom on average, and a compound carries its elements' errors in proportion.", "A label such as F1 counts that element's sites, in the structure's order.", "The formation energy is relative to fcc Cu, fcc Pd (ferromagnetic in r²SCAN, unlike the real metal; the moments lower that metal by about 10 meV per Pd atom) and F₂ molecules.", "r²SCAN can choose the wrong magnetic order, or give one to a crystal that really has none."], "caution": "Some of these results are doubtful; see the notes after them.", "structure": {"cell": {"a": 5.357, "b": 4.686, "c": 6.034, "beta": 92.93}, "sites": [["Cu", "2a", 0, 0.2467, 0], ["Pd", "2a", 0.4966, 0.2542, 0.7139], ["F", "2a", 0.1617, 0.493, 0.2054], ["F", "2a", 0.3086, 0.0258, 0.9716], ["F", "2a", 0.6929, 0.4794, 0.9861], ["F", "2a", 0.8403, 0.0167, 0.7752]], "relaxed_in": "r²SCAN", "before_relaxation": {"source": "a calculated one from the Alexandria database", "space_group": "Pnc2", "cell": {"a": 5.619, "b": 4.723, "c": 5.821}, "sites": [["Cu", "2a", 0, 0, 0], ["Pd", "2b", 0.5, 0, 0.3001], ["F", "4c", 0.1454, 0.2377, 0.2637], ["F", "4c", 0.3318, 0.7363, 0.5401]]}}, "values": {"formation_energy_eV_per_atom": -1.598, "energy_above_hull_meV_per_atom": 25, "cohesive_energy_eV_per_atom": 3.52, "band_gap_eV": 1.22, "gap_is_direct": false, "least_direct_gap_eV": 1.4, "density_g_per_cm3": 5.4, "volume_Å3_per_atom": 12.61, "magnetic_order": "antiferromagnetic", "kind_of_order_is_decided_in_this_method": true, "net_moment_μB_per_formula_unit": 0.0, "dimensions_of_bonding": 3, "is_polar": true, "nearest_neighbours_Å": {"Cu–F": 1.87, "Pd–F": 2.15}, "neighbours": {"Cu": "6 F (4 at 1.87 to 1.97 and 2 at 2.27 to 2.36 Å) [CuF₆ octahedron, uneven bonds, angles 82 to 97°]", "Pd": "6 F (1 at 2.15, 3 at 2.17 and 2 at 2.18 Å) [PdF₆ octahedron, angles 75 to 100°]", "F1": "2 Cu at 1.87 and 2.36 Å and 1 Pd at 2.15 Å", "F2": "1 Cu at 1.97 Å and 2 Pd at 2.17 and 2.18 Å", "F3": "1 Cu at 1.97 Å and 2 Pd at 2.17 and 2.18 Å", "F4": "2 Cu at 1.90 and 2.27 Å and 1 Pd at 2.17 Å"}, "shortest_distances_of_other_pairs_Å": {"Cu–Pd": 3.13, "Pd–Pd": 3.8, "Cu–Cu": 3.8}, "lowest_mixture_of_other_formulas": [{"formula": "CuF2", "space_group": "P2_1/c", "share_of_atoms": 0.5, "formation_energy_eV_per_atom": -1.833, "structure_is_from": "the Materials Project"}, {"formula": "PdF2", "space_group": "Pa-3", "share_of_atoms": 0.5, "formation_energy_eV_per_atom": -1.412, "structure_is_from": "the Materials Project"}], "energy_above_that_mixture_meV_per_atom": 25}, "notes_on_the_results": {"notes": ["The crystal's relaxation began in space group Pnc2 with 12 atoms in the primitive cell, and didn't keep that symmetry.", "Through its 6 F, Cu shares edges with 2 Pd, and corners with 4 Cu (Cu–F–Cu 130 to 131°) and 4 Pd. Through its 6 F, Pd shares edges with 2 Cu, and corners with 4 Cu and 4 Pd (Pd–F–Pd 122 to 124°).", "Started from a learned potential's guess instead, DFT relaxes the crystal into another form, which isn't clearly lower.", "The PdF₂ in the mixture lies 2 meV per atom below its usual form, which is in space group P4_2/mnm (COD 2310524).", "Another structure of this formula, one from OQMD in space group P2_1/c, lies 33 meV per atom above the crystal.", "The band gap is indirect, from the zone-boundary point k = (0.5, 0, 0) to the zone-boundary point k = (0.5, 0.5, −0.5). The least direct gap lies at a point near k = (0.36, 0.22, 0.19). Here k is in the reciprocal axes of the conventional cell.", "Without a U, the gap in r²SCAN of a compound with moments on an open d shell can be several times too narrow."]}, "run_times": {"relaxation_and_ground_state": ["The learned potential PET-MAD, first guess at the structure, which DFT may not use (12 atoms): 13 s on 4 vCPUs (Intel Xeon).", "r²SCAN single point, 21 runs (12 atoms): from 11 s (120 k-points, light settings) to 40 s (250 k-points, spin-polarised) on 4 vCPUs (AMD EPYC), summing to 8.2 min.", "r²SCAN single point, 48 runs (spin-polarised): from 6 s (12 atoms, 180 k-points, light settings) to 56 s (24 atoms, 100 k-points, light settings) on 16 vCPUs (AMD EPYC), summing to 19 min.", "r²SCAN relaxation, 21 runs (spin-polarised): from 9 s (12 atoms, 120 k-points, 2 steps) to 79 s (24 atoms, 72 k-points, 11 steps) on 16 vCPUs (AMD EPYC), summing to 10 min.", "r²SCAN single point with band energies, 2 runs (12 atoms, 252 k-points, spin-polarised): 31 s (bands at 61 k-points) and 41 s (bands at 204 k-points) on 16 vCPUs (AMD EPYC).", "Together these used 8.8 vCPU-hours."]}}